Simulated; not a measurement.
{"formula": "BaZnCoF6", "space_group": "C2/c", "property": "relaxed structure and formation energy", "method": {"name": "r²SCAN+U (U = 2.3 eV on Co)", "program": "dft", "known_error": "On oxides and halides with a U in our tests, it missed measured formation enthalpies by 0.03 eV per atom and volumes by 1% on average. Its competing phases and elements may have used any of our builds. Put on one zero, their energies agreed within 0.13 meV per atom in nine of ten, but about one magnetic run in fifty ended in another state."}, "notes": ["A learned potential took the relaxation's first steps, and DFT finished it. No distortion of lower symmetry was looked for, except any that an order of spins or orbitals brings, so the crystal may be unstable against one.", "The hull is built from a list of measured and predicted phases of these elements, in the same method. Most of those were relaxed by a learned potential and then loosely by DFT, which in a few left the potential's cell as it was.", "The energies of the metals with a U, and of O₂, F₂ and Cl₂, each have a shift that is fitted to measured formation enthalpies.", "In our tests on fluorides of Cr and Co, the method favoured the metal's higher valence by about 0.2 eV per metal atom, which bears on the energy above the hull.", "A label such as F1 counts that element's sites, in the structure's order.", "The crystal's structure is within 0.1 Å of space group P-31c.", "The formation energy is relative to bcc Ba, hcp Zn, Co's fitted energy and F₂'s fitted energy.", "Our list of phases has no other structure of this formula, so none was compared.", "In our tests on five chlorides and bromides, the gap in r²SCAN with a U was up to 1.5 eV too narrow. We have tested no fluoride, whose gap may be several eV too narrow.", "r²SCAN+U can choose the wrong magnetic order, or give one to a crystal that really has none.", "With a U, an order of the d orbitals can distort a crystal far more than it really does."], "caution": "Some of these results are doubtful; see the notes after them.", "structure": {"cell": {"a": 5.361, "b": 9.357, "c": 11.15, "beta": 90.06}, "sites": [["Ba", "4a", 0, 0, 0], ["Zn", "4e", 0, 0.3345, 0.25], ["Co", "4e", 0, 0.6669, 0.25], ["F", "8f", 0.1158, 0.4994, 0.3541], ["F", "8f", 0.1855, 0.1888, 0.3522], ["F", "8f", 0.1883, 0.1879, 0.852]], "relaxed_in": "r²SCAN+U (U = 2.3 eV on Co)", "before_relaxation": {"source": "a calculated one from the Alexandria database", "space_group": "P-31c", "cell": {"a": 5.475, "c": 11.202}, "sites": [["Ba", "2b", 0, 0, 0], ["Zn", "2c", "1/3", "2/3", 0.25], ["Co", "2d", "2/3", "1/3", 0.25], ["F", "12i", 0.0011, 0.3789, 0.6472]]}}, "values": {"formation_energy_eV_per_atom": -3.046, "energy_above_hull_meV_per_atom": 29, "band_gap_eV": 4.0, "gap_is_direct": false, "least_direct_gap_eV": 4.02, "density_g_per_cm3": 4.46, "volume_Å3_per_atom": 15.54, "magnetic_order": "ferromagnetic", "kind_of_order_is_decided_in_this_method": false, "net_moment_μB_per_formula_unit": 3.0, "dimensions_of_bonding": 3, "is_polar": false, "nearest_neighbours_Å": {"Zn–F": 2.03, "Co–F": 2.04, "Ba–F": 2.61}, "neighbours": {"Ba": "6 F (4 at 2.61 and 2 at 2.62 Å) [BaF₆ octahedron, angles 85 to 95°]", "Zn": "6 F (4 at 2.03 and 2 at 2.04 Å) [ZnF₆ octahedron, angles 81 to 98°]", "Co": "6 F (2 at 2.04 and 4 at 2.05 Å) [CoF₆ octahedron, angles 80 to 98°]", "F1": "1 Zn at 2.03 Å, 1 Co at 2.05 Å (Zn–F–Co 100°) and 1 Ba at 2.62 Å", "F2": "1 Zn at 2.04 Å, 1 Co at 2.05 Å (Zn–F–Co 99°) and 1 Ba at 2.61 Å", "F3": "1 Zn at 2.03 Å, 1 Co at 2.04 Å (Zn–F–Co 99°) and 1 Ba at 2.61 Å"}, "shortest_distances_of_other_pairs_Å": {"Zn–Co": 3.11}, "lowest_mixture_of_other_formulas": [{"formula": "Ba2Co3F10", "space_group": "C2/m", "share_of_atoms": 0.556, "formation_energy_eV_per_atom": -3.114, "structure_is_from": "Alexandria"}, {"formula": "Ba2Zn7F18", "space_group": "P-1", "share_of_atoms": 0.375, "formation_energy_eV_per_atom": -2.982, "structure_is_from": "the Materials Project"}, {"formula": "Ba2Zn3F10", "space_group": "C2/m", "share_of_atoms": 0.069, "formation_energy_eV_per_atom": -3.267, "structure_is_from": "the Materials Project"}], "energy_above_that_mixture_meV_per_atom": 29}, "notes_on_the_results": {"notes": ["The lowest orders that were compared lie within 1 meV per magnetic atom of each other, so in this method the crystal would order only below about 10 K, if at all, unless other pairs of spins couple more strongly.", "The crystal's relaxation began in space group P-31c with 18 atoms in the primitive cell, and didn't keep that symmetry.", "Through its 6 F, Ba shares corners with 6 Zn and 6 Co. Through its 6 F, Zn shares edges with 3 Co, and corners with 6 Ba. Through its 6 F, Co shares edges with 3 Zn, and corners with 6 Ba.", "The magnetic order is undecided, since the lowest states are too close to rank with confidence.", "Occupations of the d shells' natural orbitals, out of 1 for each spin, with U = 2.3 eV on Co: Co, majority 1.00 × 5 and minority 1.00 × 2, 0.09 × 2, 0.03.", "The electrons with a U may settle in several states, and this is the lowest that a search found in this cell. The orbitals with a U have less symmetry than the starting structure, and the atoms were free to follow.", "The band gap is indirect, from Γ to the zone-boundary point k = (0.5, 0.5, 0). Both edges of the gap belong to the minority spin. The least direct gap within one spin lies at Γ. Here k is in the reciprocal axes of the conventional cell."]}, "run_times": {"relaxation_and_ground_state": ["The learned potential PET-OMat, first guess at the structure, which DFT may not use (18 atoms): 6 s on 4 vCPUs (Intel Xeon).", "r²SCAN+U single point (18 atoms, 48 k-points, spin-polarised): 47 s on 4 vCPUs (Intel Xeon).", "r²SCAN+U search for the lowest filling of the orbitals, 3 runs (18 atoms, 12 k-points, spin-polarised, light settings): 24 s to 7.8 min each on 4 vCPUs, summing to 12 min.", "r²SCAN+U single point, 17 runs (18 atoms): from 12 s (30 k-points, light settings) to 1.7 min (48 k-points, spin-polarised) on 4 vCPUs, summing to 14 min.", "r²SCAN+U single point, 8 runs (36 atoms, spin-polarised, light settings): from 12 s to 21 s (both of those: 24 k-points) on 16 vCPUs (AMD EPYC), summing to 2.2 min.", "r²SCAN+U relaxation, 5 runs (18 atoms, spin-polarised): from 21 s (48 k-points, 6 steps) to 41 s (147 k-points, 2 steps) on 16 vCPUs (AMD EPYC), summing to 2.3 min.", "r²SCAN+U single point with band energies, 2 runs (18 atoms, 147 k-points, spin-polarised): 26 s (bands at 42 k-points) and 35 s (bands at 99 k-points) on 16 vCPUs (AMD EPYC).", "Together these used 3.3 vCPU-hours."]}}